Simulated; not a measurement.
{"formula": "Cs2TeI6", "space_group": "Fm-3m", "property": "point defect", "of": {"defect": "O on I's site"}, "method": {"name": "r²SCAN+rVV10 supercell at one k-point, searched from several starting structures in PBEsol, corrected for its size, and set against HSE06's band edges", "program": "VASP 6.6.1, with our DFT code for the band edges and the permittivity, and pydefect 0.10.1 for the correction", "known_error": "Twenty-four acceptors' levels were 0.26 eV from measured ones on average, and mostly too deep; formation energies were 0.5 eV off for Schottky and Frenkel pairs, nearly all in halides, and a like calculation of neutral oxygen vacancies was 0.8 eV off."}, "notes": ["Charges from +3 to −1 were calculated, in a supercell of 54 atoms whose images lie 14.3 Å apart. There, at one mean-value k-point, away from Γ, VASP relaxed 16 defect structures with PBEsol, and then, with r²SCAN+rVV10, the best at each charge that the defect held. A relaxation stops, often at its first step in the second functional, once it is predicted to gain under 4 meV more in the first or 8 meV in the second, and that gain is counted. One that runs out of steps may have up to 50 meV left. The size correction (after Kumagai and Oba) uses a static permittivity of 9.0.", "Only the nearest neighbours are listed, so longer bonds may be left out.", "The remaining notes are on the crystal's structure and ground state.", "The gap of a halide in r²SCAN+rVV10 is typically 25 to 35% too narrow, by our tests.", "With spin–orbit coupling a gap in r²SCAN+rVV10 is usually too narrow, so it needn't be nearer the real one than the gap without."], "caution": "Some of these results are doubtful; see the notes after them.", "structure": {"cell": {"a": 11.683}, "sites": [["Cs", "8c", 0.25, 0.25, 0.25], ["Te", "4a", 0, 0, 0], ["I", "24e", 0.252, 0, 0]], "relaxed_in": "r²SCAN+rVV10", "starting_structure": "a calculated one from the Materials Project"}, "values": {"stable_charges": null, "transition_levels": null, "formation_energy_with_fermi_level_at_valence_band_top_eV": null, "formation_energy_with_fermi_level_in_mid_gap_eV": null}, "ground_state": {"method": "r²SCAN+rVV10", "program": "our DFT code", "energy_above_hull_meV_per_atom": 0, "magnetic_order": "none"}, "notes_on_the_results": {"notes": ["The band edges are HSE06's, by our DFT code, 1.8 eV apart. Aligned by the mean electrostatic potential, HSE06's valence-band top lies 0.19 eV below r²SCAN+rVV10's, and its conduction-band bottom 0.13 eV above r²SCAN+rVV10's, whose gap is 1.46 eV with the supercell's settings. These values leave out spin–orbit coupling, which narrows the ground state's gap by 0.23 eV. Unless it is said below, a deep level stays put while those edges move, so its depth changes by that edge's shift.", "The defect's levels aren't settled, since at a charge of +3 the whole cell rearranged. Started from the same rearrangement, the perfect supercell gains nothing that matters in PBEsol, so the rearrangement is the defect's own, and reaches too far for this cell.", "The study goes on without counting those runs of the defect, so none of the numbers below is settled. That leaves no calculated state at a charge of +3, though one there may be stable. It may lie far lower, so any formation energy below may be far too high, and any charge beyond those that were calculated is a guess. As the Fermi level rises through the gap, the defect's charge goes from 0 to −1. (0/−1) lies 1.01 eV above the valence-band top and 0.76 eV below the conduction-band bottom: its hole traps itself on a single I (one with 4 Cs neighbours). That comes from the closed shell's own orbital, counted from the band edge, which avoids the self-interaction that spreads such a carrier. This level moves with that edge, so HSE06's shift is no part of its depth. In our tests a carrier that spreads this far over its neighbours came out 0.2 to 0.3 eV too deep in a cell of the usual size. A missing state could only deepen the acceptor level.", "At a charge of −1, it has 1 Te at 1.83 Å, where I had 1 Te at 2.94 Å, and lies 0.9 Å off the site. At a charge of 0 the defect has the trapped hole. 45% of its orbital is on one I, with 13% on one Te and 8% on one O, up to 5.1 Å away. The I's 4 bonds to Cs, of 3.93 to 4.09 Å, lengthen by between 0.05 and 0.16 Å. Farther out, one O at 5.31 Å moves most, by 0.59 Å.", "Formation energy, not settled: 1.30 eV with the Fermi level in mid-gap (1.30 eV at the valence-band top and 0.53 eV at the conduction-band bottom), with chemical potentials, counted from the elements at 0 K, of −1.68 eV for O and −0.34 eV for I, in equilibrium with elemental Te, solid CsI from the Materials Project and solid TeO₂ from the Materials Project. By these energies the crystal can't form from I₂ at 1000 K and 1 bar (−1.06 eV for I), so the growth that needs the least of that gas is taken, whether or not it is the best.", "At a charge of 0 the defect can capture an electron from the conduction-band bottom, which frees 0.76 eV. Its luminescence isn't settled, since its levels aren't, so these numbers are only for information. The atoms then move, by 11.3 amu^½ Å in mass-weighted distance, and give 0.27 eV to phonons, so the emission peaks at 0.50 eV. Of that relaxation, 0.11 eV is the correction for the cell's size, mostly for the ions' polarisation beyond it. The motion and its forces are only those within the cell. By the forces that set off that motion, the phonons' mean energy is 17 meV, and so the Huang–Rhys factor is 16. That makes the band 0.16 eV wide at half its height in the cold, and 0.28 eV at 300 K. The two states' parabolas cross 0.23 eV up, which is the classical barrier to capture without light. Any error in HSE06's gap passes into these energies.", "At a charge of +3 at least one starting structure didn't settle, or rearranged the whole cell, and is left out.", "These further numbers aren't settled. A state at a charge of +3 isn't counted, since the whole cell rearranged. If it is counted, then by r²SCAN+rVV10's own states, at +3, +2, +1, 0 and −1, without the trapped one, the uncounted state at a charge of +3 misses being stable by 1.05 eV."]}, "run_times": {"this_property": ["Our DFT code, r²SCAN single point, 2 runs (9 atoms): 7 s (3×3×3 k-mesh) and 9 s (5×5×5 k-mesh) on 4 vCPUs (Intel Xeon).", "Our DFT code, r²SCAN single point with band energies, 3 runs (9 atoms, 3×3×3 k-mesh): from 9 s (bands at 15 k-points) to 11 s (bands at 22 k-points) on 4 vCPUs (Intel Xeon), summing to 30 s.", "Our DFT code, HSE06 single point (9 atoms, 4×4×4 k-mesh): 51 s on 16 vCPUs (Intel Xeon).", "Our DFT code, r²SCAN single point with band energies (9 atoms, 4×4×4 k-mesh, bands at 4 k-points): 11 s on 4 vCPUs (Intel Xeon).", "Our DFT code, r²SCAN DFPT Γ-point phonons, permittivity and Born charges with their ground state (9 atoms, 4×4×4 k-mesh, further k-points of its own for the field's response): 54 s on 16 vCPUs (Intel Xeon).", "pydefect, finite-size charge corrections, 25 runs: 2 to 3 s each on 4 vCPUs, summing to 55 s.", "Its runs, timed or not, include those on the perfect crystal, and any on an element, but not those behind its hull of competing phases."]}}